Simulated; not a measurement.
{"formula": "Nb2VO6", "space_group": "P4_2/mnm", "property": "Raman spectrum", "method": {"name": "harmonic modes at Γ, from force constants by displacements in r²SCAN+U", "program": "The DFT code, with our own scripts for the modes and their symmetries", "known_error": "In our tests on 11 magnets with a gap, ten of them with a U, half of 62 measured Raman lines were met within 1.2%, and nine in ten within 3.8%; none of those crystals had an imaginary mode at Γ."}, "notes": ["Only a few kinds of bond are examined in naming a mode's motion, so it may also stretch others.", "The magnetic order has less symmetry than the atoms, and the modes are averaged over its domains, so any splitting that it causes is left out.", "Scattering by magnons is left out.", "A negative frequency is an imaginary one.", "The remaining notes are on the crystal's structure and ground state.", "In our tests on oxides, the gap in r²SCAN with a U missed measured ones by 0.5 eV on average, and was about as often too wide as too narrow.", "r²SCAN+U can choose the wrong magnetic order, or give one to a crystal that really has none."], "caution": "Some of these results are doubtful; see the notes after them.", "values": {"lines_allowed_by_symmetry": 16, "strongest_line_cm-1": null, "strongest_line_percent_of_area": null, "strongest_line_efficiency_1e-9_per_cm_per_sr": null, "total_efficiency_1e-9_per_cm_per_sr": null, "lines": [{"frequency_cm-1": -63, "symmetry": "Eg", "kinetic_energy_and_motion": "Nb 100%"}, {"frequency_cm-1": 135, "symmetry": "B1g", "kinetic_energy_and_motion": "O 100%"}, {"frequency_cm-1": 217, "symmetry": "Eg", "kinetic_energy_and_motion": "O 94%"}, {"frequency_cm-1": 245, "symmetry": "Eg", "kinetic_energy_and_motion": "Nb 80%, O 20%"}, {"frequency_cm-1": 266, "symmetry": "B2g", "kinetic_energy_and_motion": "Nb 67%, O 33%"}, {"frequency_cm-1": 311, "symmetry": "A1g", "kinetic_energy_and_motion": "Nb 92%"}, {"frequency_cm-1": 320, "symmetry": "B1g", "kinetic_energy_and_motion": "O 100%"}, {"frequency_cm-1": 386, "symmetry": "Eg", "kinetic_energy_and_motion": "O 96%; stretches Nb–O"}, {"frequency_cm-1": 437, "symmetry": "Eg", "kinetic_energy_and_motion": "O 90%; stretches V–O and Nb–O"}, {"frequency_cm-1": 449, "symmetry": "A1g", "kinetic_energy_and_motion": "O 94%"}, {"frequency_cm-1": 500, "symmetry": "B2g", "kinetic_energy_and_motion": "O 79%, Nb 21%; stretches V–O"}, {"frequency_cm-1": 525, "symmetry": "Eg", "kinetic_energy_and_motion": "O 100%; stretches Nb–O"}, {"frequency_cm-1": 566, "symmetry": "A1g", "kinetic_energy_and_motion": "O 100%; stretches Nb–O"}, {"frequency_cm-1": 643, "symmetry": "B2g", "kinetic_energy_and_motion": "O 91%; stretches Nb–O and V–O"}, {"frequency_cm-1": 645, "symmetry": "A1g", "kinetic_energy_and_motion": "O 98%; stretches Nb–O and V–O"}, {"frequency_cm-1": 793, "symmetry": "B2g", "kinetic_energy_and_motion": "O 97%; stretches Nb–O"}], "optical_modes_by_where_symmetry_allows_them": {"Raman": "4A1g + 2B1g + 4B2g + 6Eg", "infrared": "4A2u + 8Eu", "neither Raman nor infrared": "A1u + 2A2g + 5B1u + B2u"}}, "structure": {"cell": {"a": 4.778, "c": 9.104}, "sites": [["Nb", "4e", 0, 0, 0.3302], ["V", "2a", 0, 0, 0], ["O", "4f", 0.3111, 0.3111, 0], ["O", "8j", 0.2966, 0.2966, 0.3259]], "relaxed_in": "r²SCAN+U (U = 1 eV on V)", "starting_structure": "a guess, made by putting other elements into another crystal's structure, and relaxing or resizing it with learned potentials"}, "ground_state": {"method": "r²SCAN+U", "program": "dft", "energy_above_hull_meV_per_atom": 0, "magnetic_order": "antiferromagnetic"}, "notes_on_the_results": {"notes": ["The lines' areas aren't calculated. The DFT code gives a magnet's only in a GGA, and in PBEsol without a U this one has no gap, or almost none.", "An imaginary frequency means that in r²SCAN+U the crystal would distort along that vibration. Moving the atoms along the vibration at 63i cm⁻¹ would lower the space group to P2_1/c or C2/m, or further, depending on how its components are combined.", "Its harmonic spectrum, by frozen waves, has a mode of 68i cm⁻¹ at M, so the crystal may distort at 0 K, and all of this is for the undistorted structure."]}, "run_times": {"this_property": ["r²SCAN+U finite-difference Γ-point phonons with their ground state (36 atoms, 90 k-points, spin-polarised): 86 min on 16 vCPUs (AMD EPYC).", "PBEsol single point (36 atoms, 24 k-points, spin-polarised): 18 s on 4 vCPUs (AMD EPYC).", "Together these used 23 vCPU-hours."]}}